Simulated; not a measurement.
{"formula": "K2Cu2IrO6", "space_group": "R-3m", "property": "magnetic ground state among collinear orders", "method": {"name": "r²SCAN+U (U = 3 eV on Cu)", "program": "dft", "known_error": "It can choose the wrong order, or give one to a crystal that really has none, and on three antiferromagnets of divalent Cu in our tests, r²SCAN with a U made the strongest coupling 1.3 to 1.9 times the measured one. Its competing phases and elements may have used any of our builds. Put on one zero, their energies agreed within 0.13 meV per atom in nine of ten, but about one magnetic run in fifty ended in another state."}, "notes": ["The moments are spins alone, and a site's is that within a sphere whose radius is about 0.4 of its atom's shortest bond.", "The values with spin–orbit coupling rest on a further run, with no atom moved and the spins started along c. All the others leave it out."], "caution": "Some of these results are doubtful; see the notes after them.", "structure": {"cell": {"a": 5.776, "c": 16.256}, "sites": [["K", "6c", 0, 0, 0.2125], ["Cu", "6c", 0, 0, 0.3986], ["Ir", "3a", 0, 0, 0], ["O", "18h", 0.1516, 0.8484, 0.071]], "relaxed_in": "r²SCAN+U (U = 3 eV on Cu)", "starting_structure": "a calculated one from the Alexandria database"}, "values": {"magnetic_order": "antiferromagnetic", "kind_of_order_is_decided_in_this_method": true, "net_moment_μB_per_formula_unit": 0.0, "site_moments_μB": {"Cu": [0.28, -0.28], "O": [0.12, -0.12]}, "with_spin_orbit": {"sizes_of_spin_moments_μB": {"Cu": 0.31}}, "without_it_on_the_same_k_points": {"sizes_of_spin_moments_μB": {"Cu": 0.29}}, "list_of_orders": [{"order": "the ground state's order (spins opposed in all of the Cu–Cu pairs at 3.26 Å and all at 3.96 Å)", "energy_meV_per_magnetic_atom": -5.6}, {"order": "spins opposed in none of the Cu–Cu pairs at 3.26 Å and all at 3.96 Å", "energy_meV_per_magnetic_atom": -5.5}, {"order": "spins opposed in none of the Cu–Cu pairs at 3.26 Å and 2/3 at 3.96 Å", "energy_meV_per_magnetic_atom": -2.0}, {"order": "no moments", "energy_meV_per_magnetic_atom": 0}]}, "ground_state": {"method": "r²SCAN+U", "program": "dft", "energy_above_hull_meV_per_atom": 123}, "notes_on_the_results": {"notes": ["By their coarse meshes of k-points, the list's energies can be several meV off.", "Spins are opposed in all of the Cu–Cu pairs at 3.30 Å and in all at 3.95 Å. The spins form alternating (001) layers, 2.1 to 3.3 Å apart.", "This is the lowest state found from nine collinear starts. The list's distances and energies, per Cu, are from rougher runs with fewer k-points, on the structure relaxed from parallel spins. With the two compared states relaxed and with the full k-points, this state lies 7.0 meV per Cu below the state without moments.", "The electrons with a U may settle in several states, and this is the lowest that a search found in this cell.", "The crystal comes out as a metal with its U, which suits insulators: a U favours moments, and an order of charges or orbitals that would open a gap can be missed.", "Spin–orbit coupling takes the ground state's density of states at the Fermi level from 0.36 to 0.49 per eV per atom."]}}